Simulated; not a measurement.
{"formula": "SrZnSn", "space_group": "P6_3/mmc", "property": "electron–phonon coupling and superconductivity", "method": {"name": "Harmonic phonons and their coupling to the electrons by linear response in PBEsol, with spin–orbit coupling, and then the isotropic Eliashberg equations, with an assumed μ* of 0.13, the conventional value (arXiv:cond-mat/9604124), which we take at the phonons' root mean square energy", "program": "dft", "known_error": "In our tests on 11 heavy superconductors it gave 0.4 to 3.4 times the measured transition temperatures, and typically 0.8 times."}, "notes": ["The mesh of phonons stands for a supercell 14 Å wide. The electrons' smearing of 0.4 eV, with which the phonons were calculated, can hide a weak charge-density wave. For the sums over the Fermi surface, the phonons and their coupling were interpolated onto a much denser mesh.", "A transition temperature of zero means that none was found down to 0.1 K.", "It's in PBEsol since the DFT code's linear response in r²SCAN doesn't take spin–orbit coupling."], "caution": "Some of these results are doubtful; see the notes after them.", "values": {"electron_phonon_coupling_lambda": 0.21, "lambda_by_the_element_that_moves": {"Sr": 0.05, "Zn": 0.08, "Sn": 0.07}, "three_lowest_branches_share_of_lambda_percent": 33, "most_strongly_coupled_share_of_the_zone_that_gives_half_of_lambda_percent": 9, "superconducting_temperature_K": 0.0, "superconducting_temperature_at_other_mu_star_K": {"0.10": 0, "0.16": 0}, "superconducting_temperature_anisotropic_K": 0.0, "sommerfeld_coefficient_with_phonon_enhancement_mJ_per_K2_per_mol_of_formula_units": 1.7, "states_of_both_spins_at_fermi_level_per_eV_per_atom": 0.2, "plasma_energy_eV": 1.6, "root_mean_square_fermi_speed_1e6_m_per_s": 0.38, "coupling_weighted_logarithmic_mean_phonon_energy_meV": 8.7, "coupling_weighted_root_mean_square_phonon_energy_meV": 10, "lambda_times_mean_square_phonon_energy_meV2": 23, "phonon_energy_below_which_half_of_lambda_lies_meV": 8.7, "highest_phonon_energy_meV": 24}, "structure": {"cell": {"a": 4.605, "c": 9.216}, "sites": [["Sr", "2a", 0, 0, 0], ["Zn", "2c", "1/3", "2/3", 0.25], ["Sn", "2d", "1/3", "2/3", 0.75]], "relaxed_in": "r²SCAN", "starting_structure": "a calculated one from the Materials Project"}, "ground_state": {"method": "r²SCAN", "program": "dft", "energy_above_hull_meV_per_atom": 0, "magnetic_order": "none"}, "notes_on_the_results": {"notes": ["The values aren't for the structure given, but for the one to which it relaxes again in PBEsol without spin–orbit coupling, where its volume is 3.9% smaller and its cell's proportions change by 3%.", "With an eighth of the points on the mesh for the Fermi surface, λ comes out 6% higher. The density of states on the mesh for the Fermi surface is 3% below the converged one, so λ is probably about as much too low. The figure that is given for the states at the Fermi level is the converged one, and not the mesh's. The phonons' own mesh wasn't refined. At q = (0.5, 0, 0) and q = (0.5, 0, 0.5) in the reciprocal axes of the cell that is given, where a distortion would double the primitive cell, the phonons are merely interpolated, so an instability there could be missed.", "The remaining notes are on the crystal's structure and ground state.", "Learned potentials relaxed some other structures of this formula and put them higher, and DFT didn't calculate them, so one may still be lower."]}, "run_times": {"this_property": ["PBEsol single point, 2 runs (6 atoms): 6 s (75 k-points) and 15 s (726 k-points) on 4 vCPUs (AMD EPYC).", "PBEsol relaxation (6 atoms, 256 k-points, 5 steps): 13 s on 4 vCPUs (AMD EPYC).", "PBEsol+SOC DFPT electron–phonon coupling with its ground state, Boltzmann resistivity and Eliashberg equations (6 atoms, 144 k-points, 18-point q-mesh, 3,888-point fine k- and q-mesh): 41 min on 60 vCPUs (AMD EPYC).", "Together these used 41 vCPU-hours."]}}